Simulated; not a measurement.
{"formula": "Mg7Al13", "space_group": "P-3m1", "property": "electric field gradients and quadrupole couplings", "method": {"name": "r²SCAN", "program": "dft", "known_error": "In our tests on 74 crystals, 83 quadrupole couplings of various elements lay typically 10% from the measured ones, and within 25% four times in five, though small ones can be far off."}, "notes": ["The gradients are for atoms at rest. Vzz is the tensor's principal value of largest size. A coupling is the size of eQVzz/h, for the isotope's tabulated quadrupole moment Q (Stone, IAEA, INDC(NDS)-0833, 2021). A site's number counts its element's sites in the structure's order."], "caution": "Some of these results are doubtful; see the notes after them.", "values": {"sites": {"Mg1": {"Vzz_1e21_V_per_m2": 0.36, "asymmetry": 0.0, "isotope": "25Mg", "quadrupole_coupling_size_MHz": 1.72, "highest_NQR_line_MHz": 0.515}, "Mg2": {"Vzz_1e21_V_per_m2": 0.09, "asymmetry": 0.0, "isotope": "25Mg", "quadrupole_coupling_size_MHz": 0.442, "highest_NQR_line_MHz": 0.133}, "Mg3": {"Vzz_1e21_V_per_m2": -0.66, "asymmetry": 0.0, "isotope": "25Mg", "quadrupole_coupling_size_MHz": 3.17, "highest_NQR_line_MHz": 0.95}, "Mg4": {"Vzz_1e21_V_per_m2": -0.03}, "Al1": {"Vzz_1e21_V_per_m2": -0.93, "asymmetry": 0.0, "Vzz_axis": "along c", "isotope": "27Al", "quadrupole_coupling_size_MHz": 3.28, "highest_NQR_line_MHz": 0.984}, "Al2": {"Vzz_1e21_V_per_m2": -1.82, "asymmetry": 0.0, "Vzz_axis": "along c (towards a neighbouring Mg)", "isotope": "27Al", "quadrupole_coupling_size_MHz": 6.46, "highest_NQR_line_MHz": 1.94}, "Al3": {"Vzz_1e21_V_per_m2": -0.75, "asymmetry": 0.67, "Vzz_axis": "at right angles to c", "isotope": "27Al", "quadrupole_coupling_size_MHz": 2.64, "highest_NQR_line_MHz": 0.738}, "Al4": {"Vzz_1e21_V_per_m2": -0.74, "asymmetry": 0.31, "Vzz_axis": "at 31° to its shortest bond (to Al)", "isotope": "27Al", "quadrupole_coupling_size_MHz": 2.63, "highest_NQR_line_MHz": 0.775}}}, "structure": {"cell": {"a": 5.357, "c": 15.173}, "sites": [["Mg", "1a", 0, 0, 0], ["Mg", "2c", 0, 0, 0.3933], ["Mg", "2d", "1/3", "2/3", 0.1177], ["Mg", "2d", "1/3", "2/3", 0.3221], ["Al", "2d", "1/3", "2/3", 0.6481], ["Al", "2d", "1/3", "2/3", 0.9375], ["Al", "3f", 0.5, 0, 0.5], ["Al", "6i", 0.1635, 0.8365, 0.7919]], "relaxed_in": "r²SCAN", "starting_structure": "a guess, made by putting other elements into another crystal's structure, and relaxing or resizing it with learned potentials"}, "ground_state": {"method": "r²SCAN", "program": "dft", "energy_above_hull_meV_per_atom": 35, "magnetic_order": "none"}, "notes_on_the_results": {"notes": ["At Al3, a coarser mesh of k-points changes the gradient by 8%.", "By Löwdin's projections, Al1's p orbital along the axis of Vzz holds 0.72 electrons, and the two across it 0.95 each on average; Al2's p orbital along the axis of Vzz holds 0.89 electrons, and the two across it 0.87 each on average; Al3's p orbital along the axis of Vzz holds 0.73 electrons, and the two across it 0.92 each on average. These counts move charge from anions to cations, so they compare only between sites with like neighbours, and to about 0.03 electron. In our tests such counts followed large changes of a gradient, but not always those of about 10%.", "At Mg1, Mg2, Mg3 and Mg4, a coarser mesh of k-points may change the gradient by up to a quarter, or by 0.04 × 10²¹ V/m² where it is small.", "At Mg4 the asymmetry comes out as 0.00, and 25Mg's coupling and highest NQR line as 0.166 and 0.05 MHz. Only Vzz is given as a value, and it shows only that the gradient is near zero, since in a metal so small a one may be mostly the k-mesh's noise."]}, "run_times": {"this_property": ["r²SCAN single point with electric field gradients, 2 runs (20 atoms): 6 s (243 k-points) and 10 s (576 k-points) on 16 vCPUs (AMD EPYC).", "r²SCAN single point (20 atoms, 243 k-points): 8 s on 16 vCPUs (AMD EPYC).", "Together these used 6.4 vCPU-minutes."]}}